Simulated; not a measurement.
{"material": "amorphous SiO₂/largely crystalline HfO₂ with an oxide layer of 50% Nb and 50% Tb", "family": "dipole layers between amorphous silica and largely crystalline hafnia", "design": {"dopant": "Nb", "codopant": "Tb", "share": 50}, "added_cations_1e14_per_cm2": {"Nb": 3.63, "Tb": 3.63}, "method": "Learned potentials made this structure. NEP89 quenched the two films, and PET-MAD relaxed them, and then, with every mass set to 25 u, melted the middle of the stack at 5000 K, held it at 3200 K for 4.5 ps, cooled it to 1400 K in 9 ps and then to 100 K, and relaxed it. r²SCAN in our DFT code at 500 eV (PAW, Γ point, dipole correction) then relaxed it for up to 12 steps, towards 0.12 eV/Å. Atoms tagged 0 stayed where the potentials put them, and those tagged 2 moved as one body. The undoped stacks' and crystalline oxides' values were calculated beforehand in our DFT code, with the same PAW files. A threshold shift is the vacuum step of a blank, which is the same stack with a layer of HfO₂, less this stack's. The learned potential is poor for open 4f shells, so it melted Y in place of Tb, and only the DFT relaxation tells the two apart. There Tb is trivalent, with its 4f electrons held in the core, so their levels are left out of the gap.", "check_against_measurements": "This method missed its check: for six elements, differences between mean shifts were 0.32 V off, where 0.25 was allowed and predicting no change gives 0.44. That supports a large change's direction, and not its size. The other quantities are unchecked. No measured shift was compared for Nb. No measured shift was compared for Tb.", "limits": "There is no silicon channel, gate metal or fixed charge, and the layer was put at the interface by hand. The potentials have no explicit long-range electrostatics. PET-MAD's energies favour large dipoles more than r²SCAN's do, so it probably exaggerates differences between layers. The slab's free faces can set its gap. The melt's height is fixed by an assumed volume for each oxide, which the added thickness mostly repeats.", "note": "This is one small glass. Its step scatters from glass to glass by 0.6 to 1.2 V, depending on the layer, so only the mean of many is a prediction. A state's shares are as our DFT code divides it among the atoms, and another division would give other shares.", "caution": "Some of these results are doubtful; see the notes after them.", "zero_of_the_shifts": "The blank only adds HfO₂ to HfO₂, which should shift nothing, yet its vacuum step lies 0.26 ± 0.05 V from that of the stack with no layer, for an unknown cause. So the zero of these shifts is unsure by about that much, and those from the blank were mostly more negative than the measured ones. This layer's mean shift is negative from the blank and positive from the stack with no layer, so the calculation doesn't show which way it moves a threshold.", "threshold_shift_of_all_cells_V": {"mean": -0.138, "standard_error": 0.072, "cells": 128, "mean_from_the_stack_with_no_layer": 0.127}, "r2SCAN": {"vacuum_step_hafnia_less_silica_eV": -1.35, "slab_gap_eV": 3.715, "highest_filled_state_shares": {"O": 0.94, "Si": 0.03, "Hf": 0.0, "Tb": 0.01, "Nb": 0.02}, "lowest_empty_state_shares": {"O": 0.35, "Si": 0.02, "Hf": 0.03, "Tb": 0.01, "Nb": 0.58}, "threshold_shift_V": 0.434, "largest_force_left_eV_per_angstrom": 0.107, "dopants": {"Nb": {"effective_coordination_number": 4.11, "oxygen_bond_angstrom": 1.873, "share_of_its_oxygens_on_Si": 0.41, "share_of_its_oxygens_on_Hf": 0.35}, "Tb": {"effective_coordination_number": 5.39, "oxygen_bond_angstrom": 2.294, "share_of_its_oxygens_on_Si": 0.35, "share_of_its_oxygens_on_Hf": 0.55}}, "Si_O_Si_bridges": 41, "oxygens_on_one_Si": 14, "O_O_bonds": 0}, "structure_from_the_learned_potentials": {"cell_angstrom": [10.5, 10.5, 30.0], "elements": "O O O O O O O O O O Si O O Si O Si O Si Si Si O O Si O Si Si O O O O O O O O O Si Si Si Si O O O O Si Si Si Si O O O O O O Si O Si Si Si O Si Si O O O Si O O O O O O O O O Hf O O Hf O O O O Hf Hf O Hf Hf O O O O O O O Hf Hf Hf O O O Hf O O O O Hf O O O O O Hf Hf O O O O Hf O O O Hf Hf O O Hf Hf O O O Hf O Hf O O Hf Hf O Hf O Hf O O O O Tb Nb O Tb O Nb O O O O O O Tb O O O Nb O Tb O O Nb O", "tags": "111111010110011001101100110001111110100000001100101011010100010101000000212212122222111121121111122112211112221212222211212122112222211111212211111111111111111111111111", "positions_angstrom": [[2.027, 5.259, 11.605], [3.771, 6.295, 13.586], [9.526, 9.964, 11.003], [1.406, 0.416, 10.072], [10.131, 4.494, 10.854], [0.651, 4.064, 13.36], [4.453, 9.65, 6.955], [3.337, 1.521, 13.225], [8.537, 1.467, 6.507], [8.632, 6.412, 11.584], [3.545, 5.51, 12.206], [7.376, 3.233, 5.194], [0.946, 4.693, 7.196], [4.098, 2.47, 12.202], [5.652, 0.117, 10.737], [6.876, 3.673, 9.117], [5.668, 2.308, 6.719], [3.633, 0.079, 13.935], [1.904, 1.94, 10.319], [7.638, 4.477, 6.235], [7.552, 4.658, 10.17], [6.972, 2.116, 9.616], [7.037, 1.801, 5.979], [3.736, 7.984, 9.014], [0.417, 4.46, 17.649], [10.426, 10.284, 9.717], [4.227, 7.091, 6.608], [0.634, 2.072, 6.787], [2.06, 8.692, 7.089], [7.272, 9.48, 12.422], [4.06, 4.013, 12.583], [4.292, 6.0, 10.83], [9.557, 9.839, 13.71], [8.464, 1.33, 12.386], [9.538, 5.881, 14.176], [10.15, 5.696, 7.219], [8.256, 5.909, 13.125], [1.544, 3.213, 7.525], [5.978, 0.838, 9.366], [6.539, 0.26, 5.602], [0.088, 8.867, 8.921], [5.784, 6.479, 8.584], [7.687, 3.846, 7.733], [4.573, 2.698, 7.845], [5.772, 9.418, 11.81], [4.877, 7.124, 9.834], [0.469, 8.68, 7.339], [9.09, 5.178, 6.094], [5.658, 8.089, 10.886], [5.279, 3.87, 8.759], [4.631, 9.658, 12.962], [10.352, 9.984, 6.563], [1.096, 2.558, 11.556], [8.744, 10.184, 12.411], [9.738, 0.863, 8.694], [0.883, 4.14, 11.775], [5.798, 6.813, 6.977], [8.983, 5.435, 10.264], [4.536, 1.378, 8.801], [9.944, 0.983, 7.093], [3.575, 8.362, 7.425], [7.138, 6.561, 14.077], [6.461, 5.6, 6.148], [7.981, 4.25, 12.992], [6.073, 9.755, 6.818], [3.445, 2.176, 10.762], [9.519, 5.755, 8.713], [6.605, 8.215, 6.666], [3.15, 3.108, 7.184], [6.627, 10.364, 8.234], [1.504, 2.949, 9.113], [10.481, 7.232, 6.822], [4.633, 1.379, 22.989], [8.061, 10.491, 19.266], [1.131, 8.1, 24.378], [1.128, 9.354, 22.795], [7.141, 2.148, 14.946], [6.38, 5.516, 23.278], [10.124, 8.156, 15.994], [1.133, 6.629, 22.991], [6.379, 4.141, 24.748], [8.127, 9.356, 22.796], [9.88, 5.517, 23.278], [4.632, 2.849, 24.38], [6.359, 5.206, 21.098], [1.154, 3.866, 20.799], [9.751, 1.161, 19.23], [9.941, 5.262, 21.094], [8.13, 6.632, 22.988], [4.709, 7.753, 19.041], [0.942, 7.753, 18.935], [1.134, 4.103, 22.798], [4.679, 10.431, 19.177], [6.35, 10.461, 21.155], [9.668, 6.58, 19.512], [1.131, 9.234, 20.683], [3.054, 1.134, 19.318], [2.882, 1.701, 24.806], [2.88, 4.142, 24.757], [2.701, 2.659, 20.596], [8.103, 3.842, 20.636], [9.876, 1.702, 24.806], [2.882, 6.952, 24.806], [8.1, 5.229, 19.215], [1.75, 9.482, 16.894], [6.329, 6.526, 19.172], [8.159, 7.746, 18.961], [6.38, 9.392, 24.754], [8.131, 1.384, 22.98], [4.631, 6.631, 22.987], [2.896, 0.004, 21.127], [9.878, 0.266, 23.279], [4.686, 3.884, 20.637], [6.379, 6.95, 24.805], [9.88, 6.952, 24.804], [4.637, 9.355, 22.793], [4.628, 4.104, 22.797], [2.88, 0.266, 23.278], [2.796, 8.039, 20.794], [6.42, 7.918, 20.826], [1.13, 1.379, 22.995], [4.643, 9.024, 20.659], [4.632, 8.1, 24.378], [9.867, 0.036, 21.101], [2.881, 9.393, 24.747], [8.13, 2.85, 24.374], [6.363, 1.238, 19.472], [4.704, 2.464, 19.109], [8.131, 4.108, 22.792], [6.385, 1.699, 24.803], [8.13, 8.101, 24.379], [9.879, 4.144, 24.75], [6.383, 0.264, 23.278], [2.882, 5.168, 21.14], [9.982, 2.722, 20.614], [8.319, 2.327, 16.754], [8.083, 9.098, 20.694], [8.0, 2.496, 18.93], [1.13, 2.852, 24.383], [6.309, 6.463, 17.019], [2.881, 5.514, 23.283], [9.876, 9.394, 24.751], [9.886, 8.027, 20.917], [4.623, 3.702, 15.896], [1.129, 0.284, 19.231], [0.278, 10.423, 15.327], [1.178, 7.83, 16.988], [6.427, 2.679, 20.93], [4.544, 5.92, 15.616], [1.077, 4.377, 16.149], [10.183, 4.075, 14.906], [9.81, 2.257, 15.042], [2.729, 6.683, 16.819], [10.188, 3.063, 17.909], [3.004, 1.642, 17.322], [10.135, 5.928, 17.544], [6.371, 1.535, 17.295], [3.002, 6.464, 19.275], [1.361, 4.778, 18.944], [2.216, 10.005, 14.338], [8.573, 4.313, 16.059], [7.317, 2.512, 13.193], [9.453, 0.746, 17.16], [8.282, 6.604, 16.062], [5.711, 2.19, 12.33], [4.758, 5.137, 19.089], [4.648, 1.974, 16.523], [4.552, 0.609, 15.224]]}, "structure_after_r2SCAN": {"cell_angstrom": [10.5, 10.5, 30.0], "elements": "O O O O O O O O O O Si O O Si O Si O Si Si Si O O Si O Si Si O O O O O O O O O Si Si Si Si O O O O Si Si Si Si O O O O O O Si O Si Si Si O Si Si O O O Si O O O O O O O O O Hf O O Hf O O O O Hf Hf O Hf Hf O O O O O O O Hf Hf Hf O O O Hf O O O O Hf O O O O O Hf Hf O O O O Hf O O O Hf Hf O O Hf Hf O O O Hf O Hf O O Hf Hf O Hf O Hf O O O O Tb Nb O Tb O Nb O O O O O O Tb O O O Nb O Tb O O Nb O", "tags": "111111010110011001101100110001111110100000001100101011010100010101000000212212122222111121121111122112211112221212222211212122112222211111212211111111111111111111111111", "positions_angstrom": [[2.018, 5.362, 11.383], [3.723, 6.439, 13.428], [9.511, 9.915, 10.962], [1.381, 0.438, 10.114], [10.105, 4.49, 10.806], [0.716, 4.322, 13.256], [4.453, 9.65, 6.955], [3.495, 1.534, 13.197], [8.537, 1.467, 6.507], [8.614, 6.456, 11.524], [3.49, 5.576, 12.106], [7.376, 3.233, 5.194], [0.946, 4.693, 7.196], [4.094, 2.564, 12.157], [5.711, 0.146, 10.768], [6.876, 3.673, 9.117], [5.668, 2.308, 6.719], [3.713, 0.086, 13.909], [1.88, 1.963, 10.341], [7.638, 4.477, 6.235], [7.542, 4.653, 10.18], [6.985, 2.113, 9.583], [7.037, 1.801, 5.979], [3.736, 7.984, 9.014], [0.429, 4.455, 17.444], [10.426, 10.282, 9.71], [4.227, 7.091, 6.608], [0.634, 2.072, 6.787], [2.06, 8.692, 7.089], [7.307, 9.396, 12.412], [3.841, 4.067, 12.613], [4.36, 5.951, 10.775], [9.584, 9.871, 13.643], [8.401, 1.29, 12.255], [9.519, 6.058, 14.12], [10.15, 5.696, 7.219], [8.254, 5.962, 13.068], [1.544, 3.213, 7.525], [5.978, 0.838, 9.366], [6.539, 0.26, 5.602], [0.088, 8.867, 8.921], [5.784, 6.479, 8.584], [7.687, 3.846, 7.733], [4.573, 2.698, 7.845], [5.809, 9.399, 11.794], [4.884, 7.123, 9.814], [0.469, 8.68, 7.339], [9.09, 5.178, 6.094], [5.663, 8.097, 10.848], [5.279, 3.87, 8.759], [4.703, 9.643, 12.962], [10.352, 9.984, 6.563], [1.104, 2.627, 11.58], [8.739, 10.165, 12.359], [9.738, 0.863, 8.694], [0.91, 4.232, 11.674], [5.798, 6.813, 6.977], [8.966, 5.448, 10.241], [4.536, 1.378, 8.801], [9.944, 0.983, 7.093], [3.575, 8.362, 7.425], [7.04, 6.487, 13.984], [6.461, 5.6, 6.148], [8.214, 4.267, 12.983], [6.073, 9.755, 6.818], [3.426, 2.203, 10.74], [9.519, 5.755, 8.713], [6.605, 8.215, 6.666], [3.15, 3.108, 7.184], [6.627, 10.364, 8.234], [1.504, 2.949, 9.113], [10.481, 7.232, 6.822], [4.643, 1.318, 22.752], [8.068, 10.461, 19.032], [1.141, 8.04, 24.142], [1.138, 9.294, 22.559], [7.129, 2.177, 14.753], [6.389, 5.455, 23.041], [10.158, 8.24, 15.869], [1.143, 6.568, 22.754], [6.389, 4.08, 24.512], [8.137, 9.296, 22.559], [9.89, 5.457, 23.042], [4.642, 2.788, 24.143], [6.367, 5.152, 20.868], [1.16, 3.819, 20.57], [9.758, 1.138, 19.021], [9.962, 5.213, 20.865], [8.14, 6.571, 22.752], [4.733, 7.735, 18.834], [0.953, 7.748, 18.742], [1.143, 4.042, 22.562], [4.674, 10.415, 18.932], [6.355, 10.416, 20.913], [9.692, 6.552, 19.307], [1.138, 9.185, 20.455], [3.026, 1.086, 19.069], [2.892, 1.64, 24.569], [2.89, 4.081, 24.52], [2.735, 2.628, 20.327], [8.098, 3.807, 20.407], [9.886, 1.642, 24.569], [2.892, 6.892, 24.57], [8.119, 5.207, 19.0], [1.861, 9.472, 16.762], [6.337, 6.492, 18.972], [8.187, 7.715, 18.716], [6.39, 9.332, 24.517], [8.141, 1.323, 22.743], [4.64, 6.57, 22.75], [2.903, -0.035, 20.89], [9.888, 0.206, 23.042], [4.672, 3.833, 20.384], [6.389, 6.889, 24.569], [9.89, 6.891, 24.568], [4.646, 9.295, 22.557], [4.637, 4.043, 22.561], [2.89, 0.206, 23.042], [2.81, 8.009, 20.584], [6.443, 7.876, 20.613], [1.139, 1.318, 22.759], [4.655, 8.998, 20.427], [4.642, 8.04, 24.141], [9.866, -0.015, 20.868], [2.891, 9.333, 24.511], [8.14, 2.79, 24.138], [6.378, 1.194, 19.222], [4.708, 2.431, 18.745], [8.14, 4.048, 22.556], [6.395, 1.639, 24.566], [8.139, 8.04, 24.143], [9.889, 4.083, 24.513], [6.393, 0.203, 23.041], [2.895, 5.115, 20.912], [9.998, 2.677, 20.418], [8.326, 2.359, 16.561], [8.095, 9.059, 20.458], [8.024, 2.478, 18.742], [1.14, 2.791, 24.146], [6.291, 6.454, 16.866], [2.891, 5.453, 23.046], [9.885, 9.333, 24.514], [9.888, 7.982, 20.716], [4.632, 3.703, 15.752], [1.122, 0.248, 19.014], [0.347, 10.495, 15.22], [1.222, 7.845, 16.791], [6.389, 2.637, 20.668], [4.579, 5.931, 15.408], [1.067, 4.367, 15.95], [10.136, 4.152, 14.72], [9.804, 2.326, 14.825], [2.759, 6.67, 16.626], [10.19, 3.068, 17.728], [2.897, 1.695, 17.127], [10.171, 5.939, 17.344], [6.429, 1.542, 17.097], [3.009, 6.44, 19.046], [1.373, 4.757, 18.737], [2.268, 10.029, 14.223], [8.556, 4.359, 15.917], [7.364, 2.578, 13.034], [9.465, 0.775, 16.959], [8.282, 6.687, 15.984], [5.734, 2.5, 12.141], [4.772, 5.097, 18.87], [4.628, 2.026, 16.472], [4.584, 0.579, 15.234]]}, "notes_on_the_results": {"known_limit": "Where our DFT code holds a lanthanide's 4f shell in the core, it uses pslibrary's PAW files with an added f projector. That projector was set by agreement with VASP, so a repeat in VASP isn't wholly independent. "}, "run_times": ["melt and quench of 2 cells with the learned potential PET-MAD, 64 runs (168 atoms): 2,110 to 5,756 s each on 4 vCPUs (AMD EPYC, Intel Xeon).", "r²SCAN relaxation in our DFT code, 128 runs (168 atoms): 141 to 1,227 s each on 16 vCPUs (AMD EPYC, Intel Xeon).", "HSE06 single point in our DFT code, 4 runs (168 atoms): 643 to 1,823 s each on 16 vCPUs (AMD EPYC, Intel Xeon)."]}